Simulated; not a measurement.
{"formula": "VZnSn4", "space_group": "P4/mcc", "property": "Mössbauer parameters", "of": {"nucleus": "119Sn"}, "method": {"name": "r²SCAN", "program": "dft", "known_error": "In our tests its isomer shifts missed 27 measured ones by 0.12 mm/s on average, and its splittings were typically a quarter off, and too large for tin(II)."}, "notes": ["The parameters are for atoms at rest. Velocities are for the γ ray of 23.87 keV. The splitting has the sign of eQVzz, for the excited level's tabulated quadrupole moment Q of −132 mb (Stone, IAEA, INDC(NDS)-0833, 2021).", "The hyperfine field rests on the calculated magnetic order, leaves out its orbital and dipolar parts, and isn't given as a value. At Sb in Pd₂MnSb it was 15% too large (Phys. Rev. C 13, OSTI 7362589).", "The isomer shift is against CaSnO₃ or SnO₂, from the density at the nucleus by a straight line that is fitted to the measured shifts of 27 sites. How well it ranks similar crystals hasn't been tested.", "Spin–orbit coupling is left out, which can move the gradients at and beside Sn. In our tests it moved some heavy elements' by next to nothing, and Bi's in Bi₂Se₃ by over half.", "The gradients are those of the magnetic state, whose order, uneven filling of the orbitals or slight distortion can give a site a gradient or an asymmetry that the structure's symmetry forbids.", "The remaining notes are on the crystal's structure and ground state.", "r²SCAN puts grey tin, the reference for Sn, about 0.1 eV per atom too far below white tin, the metal (against the real difference in Mehl et al., arXiv:2010.07168). So a metal's formation energy can be about 0.1 eV too high for each Sn atom, as our fit to measured intermetallics also finds, with a wide scatter. That changes its energy above the hull only where elemental Sn is a competing phase."], "caution": "The crystal's structure or ground state is in some doubt; see the notes after the results.", "structure": {"cell": {"a": 6.863, "c": 5.559}, "sites": [["V", "2a", 0, 0, 0.25], ["Zn", "2c", 0.5, 0.5, 0.25], ["Sn", "8m", 0.1391, 0.3305, 0]], "relaxed_in": "r²SCAN", "starting_structure": "a calculated one from the Alexandria database"}, "values": {"sites": {"Sn": {"isomer_shift_mm_per_s": 2.41, "quadrupole_splitting_mm_per_s": 1.56, "Vzz_1e21_V_per_m2": -17.7, "asymmetry": 0.61, "Vzz_axis": "at right angles to c", "contact_hyperfine_field_T": null}}}, "ground_state": {"method": "r²SCAN", "program": "dft", "energy_above_hull_meV_per_atom": 149, "magnetic_order": "antiferromagnetic"}, "notes_on_the_results": {"notes": ["At Sn the calculation gives a contact hyperfine field of zero.", "By Löwdin's projections, Sn's valence shell holds 1.61 s and 2.66 p electrons, of which the p orbital along the axis of Vzz holds 1.02 electrons, and the two across it 0.82 each on average. These counts move charge from anions to cations, so they compare only between sites with like neighbours, and to about 0.03 electron. In our tests an imbalance of under 0.2 electron followed the gradient poorly. In a few test crystals an s electron was worth about +3.6 mm/s of shift, and a p electron −0.4.", "The remaining notes are on the crystal's structure and ground state.", "Only some starts reach its moments, and DFT often gives such a metal moments that the real one lacks, so this one's may not be real."]}, "run_times": {"this_property": ["r²SCAN single point with electric field gradients, 2 runs (12 atoms, spin-polarised): 39 s (350 k-points) and 1.8 min (700 k-points) on 16 vCPUs (Intel Xeon).", "r²SCAN single point (12 atoms, 350 k-points, spin-polarised): 35 s on 16 vCPUs (AMD EPYC).", "Together these used 48 vCPU-minutes."]}}